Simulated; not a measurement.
{"series": "The ions of RuCl2X, in the gas", "what_changes": "the ligand X", "about": "These values are gathered from the members' own records, and the series may have further members that aren't given here. A pair of members is compared in the methods that have both. The methods disagree on it if two put it in opposite orders, each by more than any stated margin, and it's otherwise too close to tell if one is within that margin. Signs are counted likewise. A percentage is null where the mean size is within the margin. Agreement between methods doesn't show that they're right.", "quantities": [{"quantity": "the vertical ionisation energy, in eV", "methods_and_checks": ["Single points in PySCF, in a triple-zeta basis with diffuse functions (quadruple zeta for CCSD(T)), on ωB97X-D3(BJ) structures, with a shared spin–orbit shift and, unless the value is vertical, zero-point energy. A member may never have been made. The check that follows covers only the members that are marked as within it. On 24 measured vertical ionisation energies of transition metals' compounds (d⁰ and d¹⁰ halides and oxides, metallocenes and two carbonyls), ωB97M-V is off by a mean of 0.22 eV (2.3%), which passes the limit of 5% that was set beforehand, as do its trends."], "members": [{"member": "RuHCl2 (X = H)", "ωB97M-V": 10.17, "PBE0-D3(BJ)": 9.88, "r²SCAN-D4": 9.66, "B2GP-PLYP-D3(BJ)": 9.91, "CCSD(T)": 9.97}, {"member": "RuMeCl2 (X = Me)", "ωB97M-V": 9.44, "PBE0-D3(BJ)": 9.16, "r²SCAN-D4": 8.89, "B2GP-PLYP-D3(BJ)": 9.23, "CCSD(T)": 9.26}, {"member": "RuFCl2 (X = F)", "note": "In B2GP-PLYP-D3(BJ), RuFCl2 slid away from the electronic state that it started in.", "ωB97M-V": 10.19, "PBE0-D3(BJ)": 9.89, "r²SCAN-D4": 9.63, "B2GP-PLYP-D3(BJ)": 9.77, "CCSD(T)": 9.95}, {"member": "RuCl3 (X = Cl)", "ωB97M-V": 9.9, "PBE0-D3(BJ)": 9.58, "r²SCAN-D4": 9.35, "B2GP-PLYP-D3(BJ)": 9.52, "CCSD(T)": 9.67}, {"member": "RuCl2Br (X = Br)", "ωB97M-V": 9.7, "PBE0-D3(BJ)": 9.38, "r²SCAN-D4": 9.16, "B2GP-PLYP-D3(BJ)": 9.3, "CCSD(T)": 9.46}, {"member": "RuCl2(NH2) (X = NH2, amido)", "note": "In the reference determinant of B2GP-PLYP-D3(BJ), RuCl2(NH2)⁺ at the neutral's structure is a mixture of spins (⟨S²⟩ is 2.34, against 2.00 for a pure triplet), which makes B2GP-PLYP-D3(BJ) less sure.", "ωB97M-V": 8.87, "PBE0-D3(BJ)": 8.59, "r²SCAN-D4": 8.32, "B2GP-PLYP-D3(BJ)": 8.86, "CCSD(T)": 8.66}, {"member": "RuCl2(OH) (X = OH, hydroxo)", "note": "The doublet of RuCl2(OH) lies too close to its quartet to be sure of its spin.", "ωB97M-V": 9.73, "PBE0-D3(BJ)": 9.42, "r²SCAN-D4": 9.16, "B2GP-PLYP-D3(BJ)": 9.32, "CCSD(T)": 9.48}], "agreement": {"margin": 0.05, "all methods": {"on_each_member's_sign": {"agree": 7, "disagree": 0}, "on_each_pair's_order": {"agree": 19, "disagree": 0, "too_close_to_tell": 2}}, "PBE0-D3(BJ) against ωB97M-V": {"on_each_member's_sign": {"agree": 7, "disagree": 0}, "on_each_pair's_order": {"agree": 19, "disagree": 0, "too_close_to_tell": 2}, "mean_difference": -0.3, "mean_absolute_difference_as_percent_of_the_mean_size": 3.1, "mean_absolute_difference_in_changes_between_members_as_percent_of_their_mean_size": 3.9}, "r²SCAN-D4 against ωB97M-V": {"on_each_member's_sign": {"agree": 7, "disagree": 0}, "on_each_pair's_order": {"agree": 19, "disagree": 0, "too_close_to_tell": 2}, "mean_difference": -0.547, "mean_absolute_difference_as_percent_of_the_mean_size": 5.6, "mean_absolute_difference_in_changes_between_members_as_percent_of_their_mean_size": 3.9}, "B2GP-PLYP-D3(BJ) against ωB97M-V": {"on_each_member's_sign": {"agree": 7, "disagree": 0}, "on_each_pair's_order": {"agree": 19, "disagree": 0, "too_close_to_tell": 2}, "mean_difference": -0.299, "mean_absolute_difference_as_percent_of_the_mean_size": 3.1, "mean_absolute_difference_in_changes_between_members_as_percent_of_their_mean_size": 31.5}, "CCSD(T) against ωB97M-V": {"on_each_member's_sign": {"agree": 7, "disagree": 0}, "on_each_pair's_order": {"agree": 19, "disagree": 0, "too_close_to_tell": 2}, "mean_difference": -0.221, "mean_absolute_difference_as_percent_of_the_mean_size": 2.3, "mean_absolute_difference_in_changes_between_members_as_percent_of_their_mean_size": 5.7}}}, {"quantity": "the adiabatic ionisation energy, in eV", "methods_and_checks": ["Single points in PySCF, in a triple-zeta basis with diffuse functions (quadruple zeta for CCSD(T)), on ωB97X-D3(BJ) structures, with a shared spin–orbit shift and, unless the value is vertical, zero-point energy. A member may never have been made. Each ion has the lowest form that any start reached. Other isomers weren't searched for, and may lie lower. The check that follows covers only the members that are marked as within it. On 23 measured adiabatic ionisation energies of transition metals' compounds (small oxides, carbonyls, Cp compounds and three monofluorides), ωB97M-V is off by a mean of 0.22 eV (2.9%), which passes the limit of 5% that was set beforehand, as do its trends."], "members": [{"member": "RuHCl2 (X = H)", "ωB97M-V": 9.77, "PBE0-D3(BJ)": 9.65, "r²SCAN-D4": 9.45, "B2GP-PLYP-D3(BJ)": 9.54, "CCSD(T)": 9.71}, {"member": "RuMeCl2 (X = Me)", "note": "The methods disagree on the spin of RuMeCl2⁺: the quintet is lower in PBE0-D3(BJ) and r²SCAN-D4, by up to 0.09 eV. The relaxed RuMeCl2⁺ is taken as the triplet in every method.", "ωB97M-V": 9.22, "PBE0-D3(BJ)": 9.08, "r²SCAN-D4": 8.85, "B2GP-PLYP-D3(BJ)": 9.01, "CCSD(T)": 9.2}, {"member": "RuFCl2 (X = F)", "note": "In B2GP-PLYP-D3(BJ), RuFCl2 slid away from the electronic state that it started in. The quintet of RuFCl2⁺ lies too close to its triplet to be sure of its spin.", "ωB97M-V": 10.02, "PBE0-D3(BJ)": 9.82, "r²SCAN-D4": 9.58, "B2GP-PLYP-D3(BJ)": 9.63, "CCSD(T)": 9.86}, {"member": "RuCl3 (X = Cl)", "ωB97M-V": 9.7, "PBE0-D3(BJ)": 9.48, "r²SCAN-D4": 9.25, "B2GP-PLYP-D3(BJ)": 9.3, "CCSD(T)": 9.51}, {"member": "RuCl2Br (X = Br)", "note": "The quintet of RuCl2Br⁺ lies too close to its triplet to be sure of its spin.", "ωB97M-V": 9.59, "PBE0-D3(BJ)": 9.35, "r²SCAN-D4": 9.11, "B2GP-PLYP-D3(BJ)": 9.13, "CCSD(T)": 9.37}, {"member": "RuCl2(NH2) (X = NH2, amido)", "note": "In the reference determinant of B2GP-PLYP-D3(BJ), RuCl2(NH2)⁺ is a mixture of spins (⟨S²⟩ is 2.30, against 2.00 for a pure triplet), which makes B2GP-PLYP-D3(BJ) less sure.", "ωB97M-V": 8.76, "PBE0-D3(BJ)": 8.48, "r²SCAN-D4": 8.24, "B2GP-PLYP-D3(BJ)": 8.72, "CCSD(T)": 8.58}, {"member": "RuCl2(OH) (X = OH, hydroxo)", "note": "The doublet of RuCl2(OH) lies too close to its quartet to be sure of its spin.", "ωB97M-V": 9.28, "PBE0-D3(BJ)": 9.09, "r²SCAN-D4": 8.85, "B2GP-PLYP-D3(BJ)": 8.91, "CCSD(T)": 9.12}], "agreement": {"margin": 0.05, "all methods": {"on_each_member's_sign": {"agree": 7, "disagree": 0}, "on_each_pair's_order": {"agree": 20, "disagree": 1}}, "PBE0-D3(BJ) against ωB97M-V": {"on_each_member's_sign": {"agree": 7, "disagree": 0}, "on_each_pair's_order": {"agree": 20, "disagree": 0, "too_close_to_tell": 1}, "mean_difference": -0.199, "mean_absolute_difference_as_percent_of_the_mean_size": 2.1, "mean_absolute_difference_in_changes_between_members_as_percent_of_their_mean_size": 13.4}, "r²SCAN-D4 against ωB97M-V": {"on_each_member's_sign": {"agree": 7, "disagree": 0}, "on_each_pair's_order": {"agree": 20, "disagree": 0, "too_close_to_tell": 1}, "mean_difference": -0.43, "mean_absolute_difference_as_percent_of_the_mean_size": 4.5, "mean_absolute_difference_in_changes_between_members_as_percent_of_their_mean_size": 15.8}, "B2GP-PLYP-D3(BJ) against ωB97M-V": {"on_each_member's_sign": {"agree": 7, "disagree": 0}, "on_each_pair's_order": {"agree": 20, "disagree": 1}, "mean_difference": -0.3, "mean_absolute_difference_as_percent_of_the_mean_size": 3.2, "mean_absolute_difference_in_changes_between_members_as_percent_of_their_mean_size": 34.0}, "CCSD(T) against ωB97M-V": {"on_each_member's_sign": {"agree": 7, "disagree": 0}, "on_each_pair's_order": {"agree": 20, "disagree": 1}, "mean_difference": -0.141, "mean_absolute_difference_as_percent_of_the_mean_size": 1.5, "mean_absolute_difference_in_changes_between_members_as_percent_of_their_mean_size": 16.6}}}, {"quantity": "the adiabatic electron affinity, in eV", "methods_and_checks": ["Single points in PySCF, in a triple-zeta basis with diffuse functions (quadruple zeta for CCSD(T)), on ωB97X-D3(BJ) structures, with a shared spin–orbit shift and, unless the value is vertical, zero-point energy. A member may never have been made. Each ion has the lowest form that any start reached. Other isomers weren't searched for, and may lie lower. The check that follows covers only the members that are marked as within it. On 36 measured adiabatic electron affinities of transition metals' compounds (mostly oxides and carbonyls, with only two halides), ωB97M-V is off by a mean of 0.20 eV (9.8%), which passes the limit of 12% that was set beforehand, as do its trends."], "members": [{"member": "RuHCl2 (X = H)", "ωB97M-V": 2.7, "PBE0-D3(BJ)": 2.43, "r²SCAN-D4": 2.33, "B2GP-PLYP-D3(BJ)": 2.53, "CCSD(T)": 2.53}, {"member": "RuMeCl2 (X = Me)", "ωB97M-V": 2.65, "PBE0-D3(BJ)": 2.38, "r²SCAN-D4": 2.32, "B2GP-PLYP-D3(BJ)": 2.51, "CCSD(T)": 2.5}, {"member": "RuFCl2 (X = F)", "note": "In B2GP-PLYP-D3(BJ), RuFCl2 slid away from the electronic state that it started in.", "ωB97M-V": 3.58, "PBE0-D3(BJ)": 3.33, "r²SCAN-D4": 3.12, "B2GP-PLYP-D3(BJ)": 3.52, "CCSD(T)": 3.59}, {"member": "RuCl3 (X = Cl)", "ωB97M-V": 3.87, "PBE0-D3(BJ)": 3.59, "r²SCAN-D4": 3.38, "B2GP-PLYP-D3(BJ)": 3.66, "CCSD(T)": 3.82}, {"member": "RuCl2Br (X = Br)", "ωB97M-V": 3.85, "PBE0-D3(BJ)": 3.57, "r²SCAN-D4": 3.37, "B2GP-PLYP-D3(BJ)": 3.62, "CCSD(T)": 3.79}, {"member": "RuCl2(NH2) (X = NH2, amido)", "ωB97M-V": 2.66, "PBE0-D3(BJ)": 2.43, "r²SCAN-D4": 2.35, "B2GP-PLYP-D3(BJ)": 2.44, "CCSD(T)": 2.56}, {"member": "RuCl2(OH) (X = OH, hydroxo)", "note": "The doublet of RuCl2(OH) lies too close to its quartet to be sure of its spin.", "ωB97M-V": 3.1, "PBE0-D3(BJ)": 2.85, "r²SCAN-D4": 2.68, "B2GP-PLYP-D3(BJ)": 2.99, "CCSD(T)": 3.12}], "agreement": {"margin": 0.05, "all methods": {"on_each_member's_sign": {"agree": 7, "disagree": 0}, "on_each_pair's_order": {"agree": 17, "disagree": 1, "too_close_to_tell": 3}}, "PBE0-D3(BJ) against ωB97M-V": {"on_each_member's_sign": {"agree": 7, "disagree": 0}, "on_each_pair's_order": {"agree": 17, "disagree": 0, "too_close_to_tell": 4}, "mean_difference": -0.261, "mean_absolute_difference_as_percent_of_the_mean_size": 8.2, "mean_absolute_difference_in_changes_between_members_as_percent_of_their_mean_size": 3.3}, "r²SCAN-D4 against ωB97M-V": {"on_each_member's_sign": {"agree": 7, "disagree": 0}, "on_each_pair's_order": {"agree": 17, "disagree": 0, "too_close_to_tell": 4}, "mean_difference": -0.409, "mean_absolute_difference_as_percent_of_the_mean_size": 12.8, "mean_absolute_difference_in_changes_between_members_as_percent_of_their_mean_size": 13.4}, "B2GP-PLYP-D3(BJ) against ωB97M-V": {"on_each_member's_sign": {"agree": 7, "disagree": 0}, "on_each_pair's_order": {"agree": 17, "disagree": 0, "too_close_to_tell": 4}, "mean_difference": -0.163, "mean_absolute_difference_as_percent_of_the_mean_size": 5.1, "mean_absolute_difference_in_changes_between_members_as_percent_of_their_mean_size": 11.6}, "CCSD(T) against ωB97M-V": {"on_each_member's_sign": {"agree": 7, "disagree": 0}, "on_each_pair's_order": {"agree": 17, "disagree": 0, "too_close_to_tell": 4}, "mean_difference": -0.0714, "mean_absolute_difference_as_percent_of_the_mean_size": 2.5, "mean_absolute_difference_in_changes_between_members_as_percent_of_their_mean_size": 13.6}}}, {"quantity": "the peak of the total cross section for ionisation by electrons, in Å²", "methods_and_checks": ["The binary-encounter-Bethe (BEB) model, on PySCF's Hartree–Fock orbitals with its threshold moved to DFT's ionisation energy, or on G₀W₀'s levels from ωB97X-D3(BJ). Both have core potentials beyond Ne. On 1 measured peak cross section of a transition metal's compound, BEB on Hartree–Fock's levels is off by 0.30 Å² (2.0%), but that is too few to judge."], "members": [{"member": "RuHCl2 (X = H)", "BEB on Hartree–Fock's levels": 11.0, "BEB on G₀W₀'s levels": 12.8}, {"member": "RuMeCl2 (X = Me)", "BEB on Hartree–Fock's levels": 13.5, "BEB on G₀W₀'s levels": 15.9}, {"member": "RuFCl2 (X = F)", "note": "Hartree–Fock settled in another electronic state than DFT's, so the sum on its levels is rougher than usual. In B2GP-PLYP-D3(BJ), RuFCl2 slid away from the electronic state that it started in.", "BEB on Hartree–Fock's levels": 10.7, "BEB on G₀W₀'s levels": 12.9}, {"member": "RuCl3 (X = Cl)", "BEB on Hartree–Fock's levels": 12.9, "BEB on G₀W₀'s levels": 15.4}, {"member": "RuCl2Br (X = Br)", "BEB on Hartree–Fock's levels": 13.7, "BEB on G₀W₀'s levels": 16.3}, {"member": "RuCl2(NH2) (X = NH2, amido)", "BEB on Hartree–Fock's levels": 13.2, "BEB on G₀W₀'s levels": 15.9}, {"member": "RuCl2(OH) (X = OH, hydroxo)", "note": "Hartree–Fock's electronic state is only partly like DFT's, so the sum on its levels is rougher than usual. The doublet of RuCl2(OH) lies too close to its quartet to be sure of its spin.", "BEB on Hartree–Fock's levels": 11.9, "BEB on G₀W₀'s levels": 14.3}], "agreement": {"BEB on G₀W₀'s levels against BEB on Hartree–Fock's levels": {"on_each_member's_sign": {"agree": 7, "disagree": 0}, "on_each_pair's_order": {"agree": 19, "disagree": 1, "too_close_to_tell": 1}, "mean_difference": 2.37, "mean_absolute_difference_as_percent_of_the_mean_size": 19.1, "mean_absolute_difference_in_changes_between_members_as_percent_of_their_mean_size": 23.5}}}, {"quantity": "the mean static electronic polarisability, in Å³", "methods_and_checks": ["ωB97M-V without its VV10 term, in PySCF, with all electrons in x2c-TZVPPall and diffuse functions. The polarisability is the electronic part alone, from the dipole in small static fields. The check that follows covers only the members that are marked as within it. On 16 measured polarisabilities (of hydrides, halides, three metallocenes and OsO4), ωB97M-V is off by a mean of 0.31 Å³ (3.6%), which passes the limit of 6% that was set beforehand, as do its trends."], "members": [{"member": "RuHCl2 (X = H)", "ωB97M-V": 10.2}, {"member": "RuMeCl2 (X = Me)", "ωB97M-V": 12.4}, {"member": "RuFCl2 (X = F)", "note": "In B2GP-PLYP-D3(BJ), RuFCl2 slid away from the electronic state that it started in.", "ωB97M-V": 10.3}, {"member": "RuCl3 (X = Cl)", "ωB97M-V": 12.8}, {"member": "RuCl2Br (X = Br)", "ωB97M-V": 14.0}, {"member": "RuCl2(NH2) (X = NH2, amido)", "ωB97M-V": 11.7}, {"member": "RuCl2(OH) (X = OH, hydroxo)", "note": "The doublet of RuCl2(OH) lies too close to its quartet to be sure of its spin.", "ωB97M-V": 11.2}]}]}